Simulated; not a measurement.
{"formula": "La2Pd4AuGa3", "space_group": "P-4m2", "property": "orbital make-up of the electronic states", "method": {"name": "r²SCAN, with Löwdin's projections of the states", "program": "our DFT code", "known_error": "In our tests on 61 crystals, our DFT code and VASP agreed within 0.05 eV on a centre and 1 point on a share nine times in ten, but another choice of orbitals often changes a share by 10 to 60% of itself, and typically moves a centre by 0.1 eV, or by 0.3 for an early metal's d and 0.7 for a metal's p."}, "notes": ["Our DFT code projects the states on free atoms' orbitals, made orthogonal by Löwdin's method, and our own script averages over energy, so counts and shares are approximate.", "A shell's centre is the mean energy of the middle 80% of its filled states, over all its element's atoms, and its marks are the means around their 10% and 90% points. Its count includes its share of the bonds, so a formally empty shell has one too.", "Energies are from the Fermi level, and states are counted down to −12 eV, or −17 for La 5d, Ga 4s and Ga 4p. A shell may have gaps between its marks, so its centre is a mean and needn't be a level. Weight in a distant band can pull a mark far out, and the centre too.", "Densities of states are of both spins, and are converged to about 5%, except beside narrow peaks and in dips. Those at the Fermi level are averaged over about 0.1 eV, so beside a steep edge they take in its tail.", "The rest of the states lies in shells that aren't named, such as most elements' outer s, or in no orbital, as between the atoms. Most metals' empty p shells aren't projected on, so their neighbours' counts and shares take in part of that weight.", "The d shell of La is wide enough to take in part of the neighbours' states, so its weight in the filled states and at the Fermi level can be too high.", "The f shell of La is empty in the free atom, so its count is mixed in from other states, and its weight in the filled states and at the Fermi level depends much on the projection.", "These states are calculated without spin–orbit coupling, which would split Au 5d."], "values": {"filled_shells": {"La 5d": {"electrons_per_atom": 2.0, "centre_eV": -2.61, "lower_mark_eV": -6.5, "upper_mark_eV": -0.3}, "La 4f": {"electrons_per_atom": 0.2, "centre_eV": -1.97, "lower_mark_eV": -4.8, "upper_mark_eV": -0.2}, "Pd 4d": {"electrons_per_atom": 9.3, "centre_eV": -3.34, "lower_mark_eV": -4.9, "upper_mark_eV": -2.1}, "Au 5d": {"electrons_per_atom": 9.6, "centre_eV": -4.73, "lower_mark_eV": -5.5, "upper_mark_eV": -2.5}, "Ga 4s": {"electrons_per_atom": 1.2, "centre_eV": -6.52, "lower_mark_eV": -8.1, "upper_mark_eV": -1.5}, "Ga 4p": {"electrons_per_atom": 2.1, "centre_eV": -2.77, "lower_mark_eV": -5.3, "upper_mark_eV": -0.3}}, "states_at_the_fermi_level_per_eV_per_atom": 0.59, "mean_states_per_eV_per_atom_in_ranges_from_the_fermi_level": {"−1.5 to 0 eV": 0.43, "−0.3 to 0 eV": 0.58, "0 to 0.3 eV": 0.52, "0 to 1.5 eV": 0.6}, "shares_at_the_fermi_level_percent": {"Ga 4p": 33, "La 5d": 26, "Pd 4d": 22, "Ga 4s": 3, "La 4f": 3, "Au 5d": 1, "the rest": 11}, "states_at_the_fermi_level_per_eV_per_atom_of_its_element": {"La 5d": 0.77, "La 4f": 0.1, "Pd 4d": 0.32, "Au 5d": 0.083, "Ga 4s": 0.068, "Ga 4p": 0.64}}, "structure": {"cell": {"a": 4.251, "c": 11.012}, "sites": [["La", "2g", 0, 0.5, 0.2564], ["Pd", "1a", 0, 0, 0], ["Pd", "1b", 0.5, 0.5, 0], ["Pd", "2g", 0, 0.5, 0.6531], ["Au", "1c", 0.5, 0.5, 0.5], ["Ga", "1d", 0, 0, 0.5], ["Ga", "2g", 0, 0.5, 0.8788]], "relaxed_in": "r²SCAN", "starting_structure": "a calculated one from the Alexandria database"}, "ground_state": {"method": "r²SCAN", "program": "our DFT code", "energy_above_hull_meV_per_atom": 43, "magnetic_order": "none"}, "notes_on_the_results": {"notes": ["Within 1.5 eV of the Fermi level the density of states, per eV and atom and averaged over about 0.1 eV, is highest (0.78) at +0.60 eV. Within 1.5 eV of the Fermi level it is lowest (0.29) at −1.00 eV."]}, "run_times": {"this_property": ["Our DFT code, r²SCAN single point with density of states (10 atoms, 256 k-points, 1,536-point k-mesh for the density of states): 41 s on 16 vCPUs (AMD EPYC)."]}}